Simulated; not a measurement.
{"material": "amorphous SiO₂/largely crystalline HfO₂ with an oxide layer of 75% Zr and 25% Y", "family": "dipole layers between amorphous silica and largely crystalline hafnia", "design": {"dopant": "Y", "codopant": "Zr", "share": 75}, "added_cations_1e14_per_cm2": {"Y": 1.81, "Zr": 5.44}, "method": "Learned potentials made this structure. NEP89 quenched the two films, and PET-MAD relaxed them, and then, with every mass set to 25 u, melted the middle of the stack at 5000 K, held it at 3200 K for 4.5 ps, cooled it to 1400 K in 9 ps and then to 100 K, and relaxed it. r²SCAN at 500 eV (PAW, Γ point, dipole correction) then relaxed it for up to 12 steps, towards 0.12 eV/Å. Atoms tagged 0 stayed where the potentials put them, and those tagged 2 moved as one body. The undoped stacks' and crystalline oxides' values were calculated beforehand in the DFT code, with the same PAW files. A threshold shift is the vacuum step of a blank, which is the same stack with a layer of HfO₂, less this stack's.", "check_against_measurements": "This method missed its check: for six elements, differences between mean shifts were 0.32 V off, where 0.25 was allowed and predicting no change gives 0.44. That supports a large change's direction, and not its size. The other quantities are unchecked. Measured with Y alone, in other stacks: −0.14 V for 0.1 nm of its oxide, and −0.22 V for 0.7 nm (Zheng et al., IEEE Transactions on Electron Devices, 2022). No measured shift was compared for Zr.", "limits": "There is no silicon channel, gate metal or fixed charge, and the layer was put at the interface by hand. The potentials have no explicit long-range electrostatics. PET-MAD's energies favour large dipoles more than r²SCAN's do, so it probably exaggerates differences between layers. The slab's free faces can set its gap. The melt's height is fixed by an assumed volume for each oxide, which the added thickness mostly repeats.", "note": "This is one small glass. Its step scatters from glass to glass by 0.6 to 1.2 V, depending on the layer, so only the mean of many is a prediction. A state's shares are as the DFT code divides it among the atoms, and another division would give other shares.", "zero_of_the_shifts": "The blank only adds HfO₂ to HfO₂, which should shift nothing, yet its vacuum step lies 0.26 ± 0.05 V from that of the stack with no layer, for an unknown cause. So the zero of these shifts is unsure by about that much, and those from the blank were mostly more negative than the measured ones. This layer's mean shift is negative from the blank and positive from the stack with no layer, so the calculation doesn't show which way it moves a threshold.", "threshold_shift_of_all_cells_V": {"mean": -0.12, "standard_error": 0.061, "cells": 127, "mean_from_the_stack_with_no_layer": 0.141}, "r2SCAN": {"vacuum_step_hafnia_less_silica_eV": -1.794, "slab_gap_eV": 3.703, "highest_filled_state_shares": {"O": 0.94, "Si": 0.01, "Hf": 0.0, "Y": 0.01, "Zr": 0.04}, "lowest_empty_state_shares": {"O": 0.39, "Si": 0.0, "Hf": 0.61, "Y": 0.0, "Zr": 0.0}, "threshold_shift_V": 0.245, "largest_force_left_eV_per_angstrom": 0.076, "dopants": {"Y": {"effective_coordination_number": 5.95, "oxygen_bond_angstrom": 2.274, "share_of_its_oxygens_on_Si": 0.29, "share_of_its_oxygens_on_Hf": 0.5}, "Zr": {"effective_coordination_number": 4.72, "oxygen_bond_angstrom": 2.05, "share_of_its_oxygens_on_Si": 0.36, "share_of_its_oxygens_on_Hf": 0.52}}, "Si_O_Si_bridges": 43, "oxygens_on_one_Si": 10, "O_O_bonds": 0}, "structure_from_the_learned_potentials": {"cell_angstrom": [10.5, 10.5, 29.0], "elements": "O O Si O O O O O O O Si O O O Si Si O O Si Si O O Si Si O O Si O Si Si O Si Si Si Si Si O Si Si O Si O Si O O O O O Si O O O O O O Si O O O O O O O Si O O Si O O O O O Hf O O Hf O O O O O Hf Hf Hf O Hf O O O O Hf O O O Hf O O Hf Hf O O O O O O O Hf O O O Hf Hf Hf O O O O O O O O Hf O O O Hf Hf Hf O Hf O Hf O O Hf O O O O Hf Hf Hf O O O O O O Y O Zr O O Y O O O O O O Zr Zr Zr Zr Zr O O", "tags": "01011101001011010000100101111100011100000000010100001111011111011111100021121221221111222221221111221121121221112112212122112112122221121122122111111111111111111111111", "positions_angstrom": [[8.918, 8.432, 8.25], [9.206, 9.436, 13.312], [9.775, 1.052, 7.016], [7.931, 10.425, 9.927], [9.888, 9.095, 10.596], [5.632, 10.456, 10.847], [4.837, 8.443, 7.848], [0.227, 5.195, 10.34], [6.283, 1.078, 8.463], [0.777, 1.049, 6.428], [7.57, 9.248, 13.536], [5.702, 6.305, 5.419], [1.151, 0.85, 11.72], [4.841, 6.602, 9.798], [7.134, 6.383, 6.291], [2.114, 0.254, 12.866], [3.78, 4.45, 5.164], [2.109, 9.531, 5.304], [1.842, 8.138, 6.145], [5.511, 2.351, 7.818], [8.196, 0.424, 16.362], [2.535, 3.349, 7.118], [4.111, 5.93, 5.815], [9.452, 4.152, 10.264], [6.579, 3.515, 7.595], [9.493, 6.984, 12.242], [1.071, 2.236, 10.884], [2.68, 6.113, 11.379], [9.116, 8.518, 11.913], [9.241, 9.847, 9.26], [4.159, 5.885, 7.439], [8.142, 3.76, 7.317], [2.794, 3.078, 8.687], [1.211, 1.759, 15.046], [1.806, 4.909, 10.734], [8.894, 5.61, 12.892], [8.94, 2.442, 6.716], [2.239, 0.499, 6.002], [9.228, 8.556, 6.659], [8.087, 7.658, 5.89], [5.133, 6.892, 8.282], [8.111, 5.044, 6.292], [3.501, 2.99, 5.853], [4.367, 2.756, 8.886], [4.866, 2.257, 6.343], [10.027, 2.678, 10.649], [2.849, 6.98, 5.496], [8.616, 5.998, 16.378], [3.508, 9.333, 8.177], [3.264, 0.193, 7.283], [6.653, 6.576, 7.834], [2.259, 8.384, 7.714], [7.432, 8.584, 12.038], [1.762, 3.526, 11.629], [3.601, 10.492, 12.294], [4.311, 9.602, 11.133], [0.204, 7.961, 6.202], [2.533, 4.528, 9.351], [6.957, 2.333, 10.721], [4.408, 8.111, 11.77], [6.859, 0.104, 14.08], [10.326, 1.572, 14.265], [8.663, 4.085, 8.828], [6.671, 0.912, 10.044], [3.429, 9.606, 9.764], [8.499, 4.644, 11.554], [4.29, 6.529, 11.317], [1.856, 2.012, 9.463], [2.435, 1.462, 13.967], [9.102, 10.183, 6.407], [2.8, 1.732, 5.071], [9.939, 0.973, 8.636], [10.308, 8.052, 23.502], [5.072, 0.013, 20.275], [10.23, 10.248, 18.282], [6.808, 2.804, 23.505], [9.906, 2.322, 18.803], [1.561, 4.097, 23.877], [3.308, 1.329, 22.115], [8.306, 7.812, 19.778], [10.306, 9.303, 21.919], [3.308, 2.803, 23.503], [5.047, 1.337, 18.455], [10.359, 8.97, 19.773], [1.385, 8.119, 16.441], [8.686, 6.245, 18.46], [8.558, 1.658, 23.929], [3.308, 6.58, 22.117], [6.809, 6.579, 22.117], [8.556, 9.347, 23.877], [8.558, 5.467, 22.404], [8.478, 10.46, 20.219], [10.309, 6.581, 22.113], [1.557, 1.656, 23.927], [1.654, 6.845, 17.928], [8.995, 3.169, 16.093], [4.75, 2.596, 12.311], [0.036, 3.923, 19.839], [3.308, 8.053, 23.504], [5.058, 1.657, 23.928], [1.548, 10.393, 20.266], [1.646, 5.563, 16.245], [10.307, 1.33, 22.116], [7.488, 5.704, 13.722], [4.193, 3.382, 14.985], [5.059, 6.907, 23.929], [5.015, 6.56, 18.294], [6.807, 9.302, 21.92], [10.307, 4.054, 21.922], [3.477, 2.809, 17.892], [6.766, 9.096, 19.898], [8.543, 0.944, 18.338], [6.809, 8.052, 23.504], [5.14, 7.933, 19.848], [5.012, 5.72, 16.278], [5.054, 4.098, 23.877], [8.554, 4.099, 23.879], [9.984, 4.999, 13.92], [6.808, 1.33, 22.117], [1.698, 2.746, 19.932], [8.56, 6.906, 23.929], [5.058, 0.216, 22.404], [6.78, 5.356, 18.355], [10.339, 4.99, 18.1], [3.308, 4.053, 21.919], [3.285, 3.971, 19.787], [6.634, 3.962, 19.823], [1.557, 0.217, 22.402], [6.442, 7.782, 17.221], [5.058, 5.467, 22.404], [5.057, 9.347, 23.877], [8.556, 0.218, 22.404], [6.808, 4.052, 21.921], [5.028, 5.284, 20.215], [3.35, 9.142, 19.727], [1.556, 9.347, 23.875], [7.056, 2.348, 18.7], [1.677, 7.959, 19.766], [3.308, 9.301, 21.92], [10.308, 2.803, 23.505], [10.285, 4.688, 15.876], [1.557, 5.467, 22.404], [1.557, 6.907, 23.929], [4.946, 2.765, 19.969], [1.341, 3.19, 15.771], [1.563, 5.239, 20.286], [3.478, 7.906, 17.954], [6.981, 2.77, 13.848], [4.89, 1.566, 14.155], [7.125, 8.256, 14.763], [2.483, 9.411, 15.641], [1.704, 9.5, 13.775], [10.242, 7.508, 18.332], [1.457, 1.185, 18.446], [8.609, 4.919, 20.164], [5.471, 1.141, 16.454], [3.412, 0.062, 18.278], [6.627, 10.254, 18.259], [5.208, 5.468, 12.067], [4.47, 9.456, 15.375], [6.241, 3.671, 12.139], [6.294, 9.742, 16.218], [6.815, 6.365, 15.55], [8.419, 1.784, 14.861], [3.294, 4.247, 16.358], [1.532, 0.657, 16.208], [3.286, 5.38, 18.284]]}, "structure_after_r2SCAN": {"cell_angstrom": [10.5, 10.5, 29.0], "elements": "O O Si O O O O O O O Si O O O Si Si O O Si Si O O Si Si O O Si O Si Si O Si Si Si Si Si O Si Si O Si O Si O O O O O Si O O O O O O Si O O O O O O O Si O O Si O O O O O Hf O O Hf O O O O O Hf Hf Hf O Hf O O O O Hf O O O Hf O O Hf Hf O O O O O O O Hf O O O Hf Hf Hf O O O O O O O O Hf O O O Hf Hf Hf O Hf O Hf O O Hf O O O O Hf Hf Hf O O O O O O Y O Zr O O Y O O O O O O Zr Zr Zr Zr Zr O O", "tags": "01011101001011010000100101111100011100000000010100001111011111011111100021121221221111222221221111221121121221112112212122112112122221121122122111111111111111111111111", "positions_angstrom": [[8.918, 8.432, 8.25], [9.115, 9.552, 13.209], [9.775, 1.052, 7.016], [7.93, 10.433, 9.91], [9.926, 9.145, 10.557], [5.616, 10.492, 10.847], [4.837, 8.443, 7.848], [0.21, 5.217, 10.299], [6.283, 1.078, 8.463], [0.777, 1.049, 6.428], [7.465, 9.392, 13.334], [5.702, 6.305, 5.419], [1.09, 0.851, 11.664], [4.826, 6.626, 9.802], [7.134, 6.383, 6.291], [2.051, 0.298, 12.838], [3.78, 4.45, 5.164], [2.109, 9.531, 5.304], [1.842, 8.138, 6.145], [5.511, 2.351, 7.818], [8.002, 0.579, 16.114], [2.535, 3.349, 7.118], [4.111, 5.93, 5.815], [9.436, 4.183, 10.246], [6.579, 3.515, 7.595], [9.488, 7.063, 12.18], [1.032, 2.261, 10.87], [2.614, 6.178, 11.333], [9.1, 8.59, 11.844], [9.247, 9.873, 9.238], [4.159, 5.885, 7.439], [8.142, 3.76, 7.317], [2.794, 3.078, 8.687], [1.035, 1.912, 14.859], [1.783, 4.936, 10.706], [8.796, 5.712, 12.76], [8.94, 2.442, 6.716], [2.239, 0.499, 6.002], [9.228, 8.556, 6.659], [8.087, 7.658, 5.89], [5.133, 6.892, 8.282], [8.111, 5.044, 6.292], [3.501, 2.99, 5.853], [4.367, 2.756, 8.886], [4.866, 2.257, 6.343], [9.985, 2.714, 10.669], [2.849, 6.98, 5.496], [8.371, 6.13, 16.143], [3.508, 9.333, 8.177], [3.264, 0.193, 7.283], [6.653, 6.576, 7.834], [2.259, 8.384, 7.714], [7.416, 8.631, 11.879], [1.724, 3.557, 11.608], [3.55, 10.599, 12.253], [4.269, 9.678, 11.122], [0.204, 7.961, 6.202], [2.545, 4.535, 9.348], [6.97, 2.348, 10.694], [4.342, 8.187, 11.759], [6.752, 0.271, 13.814], [10.17, 1.783, 14.03], [8.663, 4.085, 8.828], [6.674, 0.923, 10.037], [3.405, 9.647, 9.749], [8.417, 4.74, 11.443], [4.214, 6.611, 11.302], [1.824, 2.038, 9.45], [2.296, 1.614, 13.835], [9.102, 10.183, 6.407], [2.8, 1.732, 5.071], [9.939, 0.973, 8.636], [10.039, 8.333, 23.228], [4.781, 0.294, 19.984], [9.972, 10.509, 18.03], [6.538, 3.086, 23.231], [9.642, 2.569, 18.631], [1.291, 4.379, 23.602], [3.038, 1.61, 21.841], [8.002, 8.062, 19.526], [10.037, 9.585, 21.645], [3.039, 3.084, 23.228], [4.813, 1.606, 18.168], [10.097, 9.243, 19.506], [1.034, 8.324, 16.225], [8.39, 6.504, 18.201], [8.289, 1.94, 23.655], [3.038, 6.861, 21.843], [6.54, 6.86, 21.842], [8.287, 9.629, 23.603], [8.289, 5.748, 22.13], [8.207, 10.73, 19.947], [10.04, 6.863, 21.839], [1.288, 1.938, 23.653], [1.344, 7.052, 17.658], [8.822, 3.202, 16.002], [4.645, 2.718, 12.085], [-0.22, 4.193, 19.594], [3.039, 8.334, 23.23], [4.788, 1.938, 23.654], [1.304, 10.673, 19.99], [1.377, 5.751, 15.99], [10.038, 1.612, 21.842], [7.381, 5.883, 13.538], [3.952, 3.593, 14.724], [4.789, 7.188, 23.655], [4.758, 6.814, 18.003], [6.538, 9.584, 21.646], [10.038, 4.335, 21.648], [3.284, 3.07, 17.635], [6.504, 9.359, 19.634], [8.29, 1.224, 18.048], [6.54, 8.333, 23.23], [4.844, 8.219, 19.528], [4.76, 5.966, 16.009], [4.784, 4.379, 23.603], [8.285, 4.38, 23.605], [9.812, 4.995, 13.779], [6.539, 1.611, 21.843], [1.455, 3.035, 19.654], [8.291, 7.188, 23.655], [4.788, 0.498, 22.13], [6.492, 5.576, 18.08], [10.091, 5.249, 17.864], [3.038, 4.334, 21.645], [3.043, 4.243, 19.512], [6.366, 4.216, 19.56], [1.287, 0.499, 22.127], [6.271, 7.972, 16.992], [4.788, 5.749, 22.13], [4.788, 9.628, 23.603], [8.287, 0.499, 22.13], [6.538, 4.333, 21.647], [4.77, 5.563, 19.951], [3.088, 9.42, 19.438], [1.287, 9.629, 23.601], [6.786, 2.59, 18.455], [1.444, 8.246, 19.455], [3.039, 9.583, 21.645], [10.039, 3.084, 23.231], [10.056, 4.788, 15.735], [1.288, 5.749, 22.13], [1.287, 7.188, 23.655], [4.69, 3.032, 19.722], [1.14, 3.325, 15.644], [1.302, 5.523, 20.017], [3.214, 8.187, 17.549], [6.806, 2.973, 13.718], [4.702, 1.753, 13.97], [6.95, 8.437, 14.557], [2.394, 9.578, 15.776], [1.695, 9.605, 13.82], [9.958, 7.736, 18.142], [1.179, 1.476, 18.183], [8.336, 5.197, 19.9], [5.304, 1.393, 16.208], [3.141, 0.276, 17.913], [6.39, 10.5, 17.999], [5.106, 5.571, 12.102], [4.34, 9.687, 15.178], [6.146, 3.779, 11.971], [6.136, 9.937, 15.973], [6.598, 6.547, 15.285], [8.266, 1.93, 14.621], [3.072, 4.494, 16.074], [1.278, 0.811, 16.024], [3.029, 5.652, 18.017]]}, "run_times": ["melt and quench of 2 cells with the learned potential PET-MAD, 64 runs (167 atoms): 2,131 to 6,857 s each on 4 vCPUs (AMD EPYC, Intel Xeon).", "r²SCAN relaxation, 127 runs (167 atoms): 118 to 1,053 s each on 16 vCPUs (AMD EPYC, Intel Xeon).", "HSE06 single point, 4 runs (167 atoms): 379 to 1,100 s each on 16 vCPUs (AMD EPYC)."]}